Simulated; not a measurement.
{"formula": "YCu2Br6", "space_group": "C2/c", "property": "orbital make-up of the electronic states", "method": {"name": "r²SCAN+U+rVV10 (U = 3 eV on Cu), with Löwdin's projections of the states", "program": "our DFT code", "known_error": "In our tests on eleven compounds of Cr to Ni, VASP's U, which acts on other orbitals than our DFT code's, gave the d states 1 to 9 points more of the valence edge, in one made the lowest empty state another band's, and moved the d states' centre up by up to 0.4 eV and the anion's p down by up to 0.6 in the five where those were compared, while another choice of orbitals often changes a share by 10 to 60% of itself."}, "notes": ["Our DFT code projects the states on free atoms' orbitals, made orthogonal by Löwdin's method, and our own script averages over energy, so counts and shares are approximate.", "A shell's centre is the mean energy of the middle 80% of its filled states, over all its element's atoms, and its marks are the means around their 10% and 90% points. Its count includes its share of the bonds, so a formally empty shell has one too.", "Energies are from the valence-band top, and states are counted down to −12 eV, or −17 for Y 4d and Br 4p. A shell may have gaps between its marks, so its centre is a mean and needn't be a level. Weight in a distant band can pull a mark far out, and the centre too.", "The U lowers the filled states of the shell that it acts on and raises the empty ones, so these figures depend on its size.", "The shares of the highest filled and the lowest empty state are means over any states that are degenerate with them. Those within 0.3 eV can differ, since a flatter band nearby can outweigh that state.", "The rest of the states lies in shells that aren't named, such as most elements' outer s, or in no orbital, as between the atoms. Most metals' empty p shells aren't projected on, so their neighbours' counts and shares take in part of that weight.", "The d shell of Y is wide enough to take in part of the neighbours' states, so its weight in the filled states can be too high.", "These states are calculated without spin–orbit coupling, which would split Br 4p.", "The remaining notes are on the crystal's structure and ground state.", "r²SCAN+U+rVV10 can choose the wrong magnetic order, or give one to a crystal that really has none."], "caution": "The crystal's structure or ground state is in some doubt; see the notes after the results.", "structure": {"cell": {"a": 14.364, "b": 12.595, "c": 6.675, "beta": 119.52}, "sites": [["Y", "4e", 0, 0.093, 0.25], ["Cu", "8f", 0.0753, 0.413, 0.1834], ["Br", "8f", 0.1152, 0.4146, 0.61], ["Br", "8f", 0.131, 0.2362, 0.1864], ["Br", "8f", 0.1301, 0.0692, 0.7207]], "relaxed_in": "r²SCAN+U+rVV10 (U = 3 eV on Cu)", "starting_structure": "a calculated one from the Alexandria database"}, "values": {"filled_shells": {"Y 4d": {"electrons_per_atom": 1.7, "centre_eV": null, "lower_mark_eV": null, "upper_mark_eV": -1.2}, "Cu 3d": {"electrons_per_atom": 9.7, "centre_eV": -2.51, "lower_mark_eV": -3.9, "upper_mark_eV": -0.8}, "Br 4p": {"electrons_per_atom": 5.4, "centre_eV": -2.15, "lower_mark_eV": -4.0, "upper_mark_eV": -0.7}}, "shares_within_0.3_eV_of_the_valence_band_top_percent": {"Br 4p": 53, "Cu 3d": 44, "Y 4d": 1, "the rest": 3}, "shares_within_0.3_eV_of_the_conduction_band_bottom_percent": {"Br 4p": 51, "Cu 3d": 46, "the rest": 2}, "shares_of_the_highest_filled_state_percent": {"Br 4p": 54, "Cu 3d": 42, "Y 4d": 1, "the rest": 3}, "shares_of_the_lowest_empty_state_percent": {"Br 4p": 48, "Cu 3d": 48, "Y 4d": 1, "the rest": 3}}, "ground_state": {"method": "r²SCAN+U+rVV10", "program": "our DFT code", "energy_above_hull_meV_per_atom": 56, "magnetic_order": "antiferromagnetic"}, "notes_on_the_results": {"notes": ["Part of Y 4d lies far down, among the s bands, which pull its lower mark down to −13.5 eV, and can pull its centre too, which comes out at −3.46 eV, so neither is given as a value.", "The remaining notes are on the crystal's structure and ground state.", "The crystal's relaxation moved far from the starting structure.", "The electrons with a U may settle in several states, and this is the lowest that a search found in this cell.", "Where a spin is spread over several atoms, as here, the gap in r²SCAN+U+rVV10 was mostly from a tenth to nearly all of HSE06's in our tests."]}, "run_times": {"this_property": ["Our DFT code, r²SCAN+U+rVV10 single point with density of states (18 atoms, 80 k-points, 490-point k-mesh for the density of states, spin-polarised): 6.2 min on 16 vCPUs (Intel Xeon)."]}}